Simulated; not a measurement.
{"formula": "Nb2FeCoIr2Zn2", "space_group": "P-4m2", "property": "plasma frequency and Fermi velocity", "method": {"name": "r²SCAN", "program": "The DFT code and BoltzTraP2 26.3.1", "known_error": "In our tests on 28 metals, its plasma frequencies missed the measured ones by 13% in the median and were mostly too high, most of all in the magnets Fe and FeSn, at 1.7 and 2.6 times the measured."}, "notes": ["BoltzTraP2 interpolated the bands from 396 irreducible k-points. The sums over the Fermi surface are at 300 K, without spin–orbit coupling, averaged over magnetic domains. The plasma frequency is Drude's, unscreened. All electrons are taken to have one mean free path λ, which isn't calculated. Correlations that make electrons heavier are left out.", "These are the figures of the magnetic order that is given, and can change much with that order.", "The remaining notes are on the crystal's structure and ground state.", "r²SCAN puts the magnetic metals Cr, Fe and Co too low in energy beside many of their compounds, so one that has been made can seem unstable, most of all where that element is among its competing phases.", "r²SCAN can give a metal moments that are too large, or that the real one lacks, and can choose the wrong order."], "caution": "The crystal's structure or ground state is in some doubt; see the notes after the results.", "values": {"plasma_frequency_eV": 2.66, "rms_fermi_velocity_1e5_m_per_s": 2.62, "resistivity_times_mean_free_path_1e-16_ohm_m2": 21.7, "lowest_plasma_frequency_eV": 2.4, "highest_plasma_frequency_eV": 2.79, "resistivity_times_mean_free_path_along_best_axis_1e-16_ohm_m2": 19.9, "resistivity_times_mean_free_path_along_worst_axis_1e-16_ohm_m2": 26.3}, "structure": {"cell": {"a": 4.326, "c": 6.095}, "sites": [["Nb", "2g", 0, 0.5, 0.2495], ["Fe", "1a", 0, 0, 0], ["Co", "1c", 0.5, 0.5, 0.5], ["Ir", "1b", 0.5, 0.5, 0], ["Ir", "1d", 0, 0, 0.5], ["Zn", "2g", 0, 0.5, 0.7484]], "relaxed_in": "r²SCAN", "starting_structure": "a calculated one from the Open Quantum Materials Database"}, "ground_state": {"method": "r²SCAN", "program": "dft", "energy_above_hull_meV_per_atom": 69, "magnetic_order": "antiferromagnetic"}, "notes_on_the_results": {"notes": ["The plasma frequency is 2.79 eV in the ab plane and 2.40 along c, with a root mean square of 2.66. On their own k-mesh, these sums have 0.57 states per eV and atom at the Fermi level.", "The resistivity times λ is 19.9 × 10⁻¹⁶ Ω m² in the ab plane and 26.3 along c, with a harmonic mean of 21.7.", "The remaining notes are on the crystal's structure and ground state.", "In its magnetic order, a distortion strains the crystal by up to 0.3%, which is averaged out in the structure that is given."]}, "run_times": {"this_property": ["r²SCAN single point with band energies, 5 runs (16 atoms, 384 k-points, spin-polarised): from 56 s (bands at 75 k-points) to 6.4 min (bands at 396 k-points) on 16 vCPUs, summing to 13 min.", "BoltzTraP2, band interpolation and Boltzmann transport, 3 runs (16 atoms, 18 bands): from 5 s (75 irreducible k-points) to 6 s (396 irreducible k-points) on 4 vCPUs (AMD EPYC), summing to 17 s.", "Together these used 3.5 vCPU-hours."]}}